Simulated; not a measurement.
{"subject": "Segregation of B to the coincidence interface of Mo(110) with β-Si3N4(0001)", "series": ["Guests at the coincidence interface of Mo(110) with β-Si3N4(0001), in which the guest changes", "B at the interfaces of Mo (bcc), in which the other material or the faces that meet changes"], "method": "Plane-wave PAW r²SCAN, at a cutoff of 510 eV, with no spin–orbit coupling, zero-point energy or entropy. The periodic cell has 202 sites and one guest for every 1.05 nm² of the interface, 7.7 Å from its images. Its size is fixed, and its second interface, whose atoms are held, is 13.0 Å away across the Mo. The learned potential PET-MAD proposed forms at the interface from 108 starts, and from more in a second search. r²SCAN relaxed 8 of those forms, mostly the likeliest to be lowest. The perfect crystal, in a cell of 128 sites, was searched likewise. The starts had the guest both on sites and in holes, and an atom that it replaces goes to the perfect crystal. One of the forms at the interface came instead from our search for this guest's hops. A guest beside a vacancy wasn't tried, and a large one may lie lower there. Nor was it tried on the sites of the Si3N4 or inside that, where it may lie lower. Relaxations ran to 0.015 eV/Å, looser than the program's default, on 3 k-points with a Gaussian smearing of 0.25 eV. Each energy is a single point on 24 k-points, at a smearing of 0.15 eV, with a search for lower electronic states, extrapolated to no smearing. In those the program solves a few k-points and interpolates to the rest, which isn't its default, and the search's trials take a coarser mesh. The other cells' meshes are about as dense. The other methods are such single points on r²SCAN's lowest structures, scaled to their own volume of Mo: PBEsol (480 eV, lengths × 0.9932) and RPBE (480 eV, lengths × 1.008). Neighbours are an element's atoms up to 1.25 times as far as its nearest. A segregation energy is a form's energy less that of the guest's lowest form in the perfect crystal, so a negative one means that the interface binds it. Whether the guest would dissolve or precipitate isn't tested.", "known_errors": "In our tests on 6 cases at interfaces, twice the area moved the lowest segregation energy by 0.04 eV on average (8% of the mean size, and at most 0.11 eV), and the change in the work of separation by 0.07 eV on average (8% of the mean size, and at most 0.18 eV). Harder searches on other potentials found a form over 0.05 eV lower, in the bulk or at the interface, in none of 20 random cases, and on the faces in 4 of 20. None of those tests had a compound wire or SiO2. ", "lab_check": "Too few measurements could be compared to pass or fail our segregation energies at interfaces. Against the only one, a loosely measured enthalpy at Al's interface with Al₂O₃, r²SCAN bound the guest too weakly, by 57% of the measured size.", "clean_interface": {"method": "r²SCAN", "surface_cells_of_wire_and_partner": [15, 2], "angle_between_their_shortest_lattice_vectors_deg": 19.5, "wire_strain_percent": 0, "partner_principal_strains_percent": [3.6, 1.5], "wire_thickness_A": 13.0, "partner_thickness_A": 12.1, "wire_atoms_in_a_full_layer": 15, "wire_atoms_added_at_the_interface": 0, "wires_outer_layers": [{"atoms": 15, "spacing_from_the_partners_first_layer_A": 1.93}], "pairs_across_the_interface": {"Mo-N": {"shortest_A": 2.11, "within_2.7_A": {"pairs_per_nm2": 15.2, "mean_A": 2.3}}, "Mo-Si": {"shortest_A": 2.39, "within_3.18_A": {"pairs_per_nm2": 18.0, "mean_A": 2.68}}}, "work_of_separation_J_m2": 3.3, "parted_face": "The faces keep the interface's own arrangement or number of atoms, so they aren't both perfect.", "work_of_adhesion_against_a_perfect_face_J_m2": 3.16, "work_of_parting_one_layer_within_the_wire_J_m2": 5.85, "found_by": "learned potentials' searches over translations and the number of the wire's atoms, with the lowest forms relaxed in r²SCAN. The orientation and termination were chosen, and the interface was kept sharp."}, "doubts": ["Some of these results are doubtful; see the notes after them."], "in_the_perfect_crystal": [{"form": "interstitial", "r²SCAN": {"nearest_site_of_the_clean_cell_A": 1.58, "guest_to_neighbours_A": {"Mo": [1.98, 1.98, 2.2, 2.2, 2.21, 2.21]}, "guest_Voronoi_volume_A3": 9.6, "largest_move_of_the_host_A": 0.41, "guest_Bader_charge_e": -1.09}}, {"form": "in place of Mo", "r²SCAN": {"site_without_the_guest": {"neighbours": "14 Mo at a mean 2.91 Å", "Voronoi_volume_A3": 15.6}, "guest_off_that_site_A": 0.5, "guest_to_neighbours_A": {"Mo": [2.45, 2.45, 2.45, 2.46, 2.62, 3.01, 3.02, 3.03, 3.03]}, "guest_Voronoi_volume_A3": 14.9, "largest_move_of_the_host_A": 0.05, "guest_Bader_charge_e": -0.77, "above_the_lowest_eV": 0.35}}], "at_the_interface": [{"form": "interstitial, 1.8 Å from the plane", "such_places_per_nm2": 0.95, "r²SCAN": {"nearest_site_of_the_clean_cell_A": 1.26, "guest_to_neighbours_A": {"Mo": [2.07, 2.13, 2.16, 2.2, 2.21, 2.27]}, "guest_Voronoi_volume_A3": 10.5, "largest_move_of_the_host_A": 0.85, "guest_Bader_charge_e": -1.07, "segregation_energy_eV": -2.08}}, {"form": "interstitial, 0.2 Å from the plane, towards the Si3N4", "such_places_per_nm2": 0.95, "r²SCAN": {"nearest_site_of_the_clean_cell_A": 1.21, "guest_to_neighbours_A": {"N": [1.42]}, "guest_Voronoi_volume_A3": 10.4, "largest_move_of_the_host_A": 0.28, "guest_Bader_charge_e": 0.29, "segregation_energy_eV": -1.54}}, {"form": "in place of Mo, 1.2 Å from the plane", "such_places_per_nm2": 0.95, "r²SCAN": {"site_without_the_guest": {"neighbours": "1 Si at a mean 2.48 Å, 9 Mo at a mean 2.79 Å and 5 N at a mean 3.40 Å", "Voronoi_volume_A3": 15.3}, "guest_off_that_site_A": 0.49, "guest_to_neighbours_A": {"Si": [2.13], "Mo": [2.33, 2.4, 2.61, 2.61, 2.74, 2.76, 2.82]}, "guest_Voronoi_volume_A3": 13.8, "largest_move_of_the_host_A": 0.2, "guest_Bader_charge_e": -1.2, "segregation_energy_eV": -1.48}}, {"form": "interstitial, 0.2 Å from the plane, towards the Si3N4", "such_places_per_nm2": 0.95, "r²SCAN": {"nearest_site_of_the_clean_cell_A": 1.11, "guest_to_neighbours_A": {"N": [1.41]}, "guest_Voronoi_volume_A3": 12.0, "largest_move_of_the_host_A": 0.42, "guest_Bader_charge_e": 0.35, "segregation_energy_eV": -1.37}}, {"form": "interstitial, 0.2 Å from the plane, towards the Si3N4", "such_places_per_nm2": 0.95, "r²SCAN": {"nearest_site_of_the_clean_cell_A": 1.53, "guest_to_neighbours_A": {"N": [1.39]}, "guest_Voronoi_volume_A3": 9.7, "largest_move_of_the_host_A": 0.42, "guest_Bader_charge_e": 0.29, "segregation_energy_eV": -1.15}}, {"form": "interstitial, 0.2 Å from the plane, towards the Si3N4", "such_places_per_nm2": 0.95, "r²SCAN": {"nearest_site_of_the_clean_cell_A": 1.5, "guest_to_neighbours_A": {"N": [1.46]}, "guest_Voronoi_volume_A3": 10.5, "largest_move_of_the_host_A": 0.31, "guest_Bader_charge_e": 0.15, "segregation_energy_eV": -1.14}}], "lowest_form": {"segregation_energy_eV": {"r²SCAN": -2.08, "PBEsol": -2.06, "RPBE": -1.83}, "agreement": "The methods agree on the sign. In r²SCAN, PBEsol and RPBE the interface binds the guest. They span 0.25 eV, or 12% of the largest."}, "cohesion": {"method": "The cell is parted between its two materials by 13 Å of vacuum, with a dipole correction, and relaxed. The change in the work of separation is the guest's energy on the faces less that in its lowest form at the interface (Rice and Wang's measure), so a positive one strengthens it and a negative one embrittles it. This is ideal brittle parting, with no plasticity, and it matters only as far as the guest gathers there. r²SCAN relaxed 8 of the potential's forms on the faces. The two materials stay joined at the cell's second interface.", "lab_check": "This sort missed its lab check, of the sign of a guest's effect on adhesion. With the guest in the lowest form that counted on either face, r²SCAN (in some cases r²SCAN+rVV10) had the right sign in 12 of 13 cases where it lowers a measured adhesion, and in 6 of 11 where it raises one (3 of 11 before we found values on oxides' faces unsound, and stopped counting them). With the guest kept on the wire's face those were 9 of 13 and 9 of 11. Most of the measurements are loose, and a bare face can be far more reactive than a real one.", "doubts": ["Some of these results are doubtful; see the notes after them."], "with_the_guest_on_the_face_of_the_wire": {"form": "added, 1.2 Å beyond the outermost plane of the face of Mo", "r²SCAN": {"guest_to_neighbours_A": {"Mo": [2.08, 2.08, 2.42, 2.43]}, "largest_move_of_the_host_A": 0.14, "guest_Bader_charge_e": -0.75, "change_in_work_function_eV": 0.18, "segregation_energy_eV": -1.74}, "change_in_work_of_separation_eV_per_guest": {"r²SCAN": 0.34, "PBEsol": 0.44, "RPBE": 0.31}}, "with_the_guest_on_the_face_of_the_other_material": {"form": "added, 0.9 Å beneath the outermost plane of the face of Si3N4, though open to the vacuum", "r²SCAN": {"guest_to_neighbours_A": {"N": [1.47, 1.52, 1.54]}, "largest_move_of_the_host_A": 1.08, "guest_Bader_charge_e": 2.25, "change_in_work_function_eV": -0.32}}, "notes_on_the_results": {"doubts": ["So its faces are metastable, and the value of a guest that disturbs them is unsure by up to about 0.9 eV.", "The bare Si3N4 is rough and soft. "]}}, "structure": {"about": "The lowest form at the interface, relaxed in r²SCAN, in Å, from the guest outwards. The interface is normal to z.", "cell": [[0.0, 7.718, 0.0], [-13.643, 0.0, 0.0], [-1.589, -1.195, 25.086]], "atoms": "B 0.00 0.00 0.00; Mo 0.96 -0.95 1.57; Mo -1.91 -0.55 0.77; Mo -1.28 0.83 -1.52; Mo 1.53 0.72 -1.40; Mo -0.30 2.06 0.74; Mo -0.25 -1.84 -1.30; Mo 2.53 1.94 0.70; Mo 2.46 -1.84 -1.35; Mo -1.21 -3.15 0.88; Si 0.83 1.90 2.85; Mo 3.47 -0.71 0.83; Mo 0.63 3.31 -1.40; N -1.97 -0.49 3.07; Mo 1.54 -3.23 0.91; Mo 0.62 -0.54 -3.60; Mo -2.99 2.04 0.81; Mo -3.02 -1.80 -1.33; N 2.65 -0.54 2.86; Mo -0.29 2.05 -3.63; Mo -2.11 -0.55 -3.61; Mo -2.14 3.39 -1.36; Mo -3.96 0.76 -1.31; N 0.39 -1.62 3.95; Si -3.30 0.60 2.73; Si -0.73 -0.26 4.27; Si -2.59 -2.15 2.87; N 0.17 3.59 2.62; N 2.57 2.14 2.96; N 0.26 1.16 4.31; Mo 4.29 0.70 -1.37; Si 3.76 0.83 2.85; Mo 2.46 2.03 -3.60; Mo -1.19 -3.10 -3.60; Mo 3.37 3.30 -1.38; Mo -4.81 -0.51 0.95; Mo 3.36 -0.55 -3.60; Si 2.17 -1.45 4.23; Mo 1.55 -3.12 -3.60; Mo -3.03 2.06 -3.63; Mo -4.00 -3.22 0.99; Si -0.32 -3.29 4.09; N -4.29 -1.88 2.65; Mo 4.33 -3.14 0.78; N -2.04 -3.03 4.26; Mo 5.18 -1.83 -1.43; N -4.28 2.89 2.41; Mo 5.23 2.08 0.92; Si 3.19 -3.93 2.87; N -3.96 0.94 4.27; N -1.71 -0.21 5.72; N 2.81 -3.05 4.32; Mo -1.19 0.75 -5.85; Mo -4.84 3.30 -1.36; Mo -4.82 -0.52 -3.58; Mo 1.54 0.74 -5.82; Si 0.87 2.03 5.70; Mo -0.28 -1.85 -5.83; Mo -5.73 -1.82 -1.34; Mo -3.92 -3.10 -3.60; Mo 6.10 -0.50 0.94; Mo -5.73 2.15 1.03; N 2.62 -0.61 5.68; Mo 4.27 -3.11 -3.60; N 4.73 0.75 4.29; Mo 2.45 -1.84 -5.83; Mo 5.18 2.03 -3.58; Si -3.48 -0.02 5.65; N 2.63 2.19 5.69; N 4.92 3.52 2.74; Mo 0.64 3.31 -5.83; Si -4.76 2.47 4.08; Mo -3.00 -1.81 -5.83; Mo -6.66 0.73 -1.30; Si 3.70 0.79 5.70; N 0.15 -4.08 5.60; Si -6.04 -2.01 2.79; Mo 6.08 3.25 -1.41; Mo -2.10 3.33 -5.85; Mo -3.91 0.76 -5.83; Mo -5.73 2.03 -3.59; Mo 6.11 -0.54 -3.59; Si -3.14 -3.05 5.61; N -4.19 -1.63 5.56; N -6.58 -0.34 2.80; Si -0.71 -0.20 7.13; N 0.34 -1.62 7.04; Mo 4.27 0.75 -5.80; N 0.35 1.21 7.14; Mo -6.67 -3.10 0.64; Mo 3.35 3.32 -5.85; Si 2.11 -1.45 7.11; Si 3.35 -3.91 5.72; Si 6.49 0.58 4.15; N -4.24 3.30 5.56; Si -0.39 -3.23 7.03; N -6.51 2.22 4.00; N -2.16 -3.10 7.05; Mo 5.19 -1.83 -5.81; Mo 0.63 -0.60 -8.04; Si 6.02 3.59 4.12; N -3.96 0.83 7.09; Mo -4.82 3.33 -5.83; N 2.86 -3.04 7.14; N -6.54 -2.75 4.27; Mo -0.27 2.01 -8.08; Mo -5.72 -1.81 -5.82; Mo -2.10 -0.53 -8.12; Si -5.96 -1.84 5.64; Mo 7.01 -3.11 -3.61; N 4.68 0.77 7.13; N 5.10 -4.09 5.64; Mo 2.46 2.04 -8.04; Mo -1.19 -3.11 -8.03; Mo 3.40 -0.58 -7.98; N -1.71 -0.16 8.56; N -6.68 -0.23 5.63; Si -4.72 2.42 7.02; Mo -3.00 2.03 -8.06; Si 0.88 2.07 8.57; Mo 1.56 -3.15 -8.15; N 2.62 -0.60 8.54; Mo 6.10 3.33 -5.84; Mo 7.00 0.75 -5.81; Si -3.48 -0.02 8.55; N 2.64 2.23 8.60; Si 3.69 0.81 8.58; Mo -4.82 -0.50 -8.05; N 0.12 -4.06 8.48; Mo -3.90 -3.06 -8.07; Si -3.15 -3.06 8.49; N -4.19 -1.64 8.51; Mo 4.30 -3.11 -8.12; Mo 5.21 2.10 -8.01; N -6.48 2.22 7.02; N -6.47 -2.67 7.09; Si 3.36 -3.88 8.58; N -4.20 3.24 8.48; Si -0.71 -0.15 9.99; Mo 6.11 -0.54 -8.00; Mo -5.74 2.05 -8.05; Si -7.19 0.61 7.07; N 0.36 1.25 10.02; N 0.34 -1.57 9.98; Mo 1.49 0.54 -10.05; Si 6.11 -4.08 7.06; Si 2.11 -1.42 9.99; Mo -1.18 0.82 -10.30; Si -0.38 -3.18 9.90; Mo -0.42 -1.93 -10.33; Si -5.95 -1.84 8.53; N -2.15 -3.06 9.92; N 5.13 -4.05 8.51; Mo 2.57 -1.81 -10.32; N -3.99 0.80 10.00; N 2.86 -3.02 10.01; N -6.71 -0.24 8.51; Mo 0.67 3.34 -10.30; Mo -2.02 3.28 -10.18; Mo 4.29 0.76 -9.99; Mo -3.08 -1.85 -10.33; Mo -3.90 0.86 -10.32; N 4.68 0.81 10.01; Mo 7.00 -3.07 -8.05; Si -4.72 2.40 9.92; Mo 3.30 3.09 -10.43; N -1.74 -0.10 11.40; Si 0.87 2.12 11.47; N 2.66 -0.54 11.38; Mo -4.88 3.38 -10.12; Mo 5.29 -1.86 -10.36; Mo -5.73 -1.60 -10.26; N 0.19 -4.00 11.31; Si -3.51 -0.03 11.50; N -6.48 2.22 9.95; N 2.64 2.24 11.61; Si 3.73 0.83 11.51; N -6.44 -2.69 9.97; Si -3.12 -3.05 11.39; Si -7.20 0.60 9.95; N -4.19 -1.66 11.49; Si 0.82 1.18 -12.27; Si 6.12 -4.08 9.95; N 1.97 -0.28 -12.21; Mo 6.97 0.82 -10.24; Mo 6.04 3.30 -10.35; N -2.45 1.93 -12.07; N -4.15 3.24 11.34; N -0.44 -1.79 -12.38; Si 3.32 -3.86 11.49; N 1.82 2.62 -12.17; Si 1.25 -1.94 -12.38; Si 3.77 -0.10 -12.22; Si -5.94 -1.89 11.46; N 4.31 -1.77 -12.23; N 5.08 -4.05 11.37; N -6.69 -0.31 11.34; Si -3.12 3.66 -12.30; N -4.79 -1.64 -12.24; Si -5.51 1.74 -12.30; N -4.85 3.37 -12.38; N 6.40 2.03 -12.19; Si -5.96 -2.97 -12.31"}, "notes_on_the_results": {"doubts": ["Some forms at the interface were set aside, since their host stayed below the clean cell's energy without the guest. So that cell isn't its own lowest form."]}, "run_times": ["relaxations with the learned potential PET-MAD, which propose the guest's sites, 4 runs (128 to 202 atoms): 59 to 1,102 s each on 16 vCPUs (AMD EPYC, Intel Xeon).", "r²SCAN relaxation, 15 runs (128 to 203 atoms): 151 to 1,270 s each on 8 vCPUs (AMD EPYC, AMD EPYC 9755).", "r²SCAN single point, with a search for lower electronic states, in the DFT code, 9 runs (128 to 203 atoms): 33 to 65 s each on one H200.", "PBEsol stresses of the perfect crystal, for its lattice, in the DFT code (1 atoms): 5 s on 16 vCPUs (AMD EPYC).", "PBEsol single point, with a search for lower electronic states, in the DFT code (129 atoms): 38 s on one H200.", "PBEsol single point, with a search for lower electronic states, in the DFT code (128 atoms): 269 s on 16 vCPUs (AMD EPYC).", "RPBE stresses of the perfect crystal, for its lattice, in the DFT code (1 atoms): 4 s on 16 vCPUs (AMD EPYC).", "RPBE single point, with a search for lower electronic states, in the DFT code, 3 runs (129 to 202 atoms): 17 to 33 s each on one H200.", "RPBE single point, with a search for lower electronic states, in the DFT code (128 atoms): 164 s on 16 vCPUs (AMD EPYC).", "r²SCAN single point, with a search for lower electronic states, in the DFT code, 6 runs (202 to 203 atoms): 48 to 124 s each on one H100.", "PBEsol single point, with a search for lower electronic states, in the DFT code, 6 runs (202 to 203 atoms): 24 to 38 s each on one H100.", "RPBE single point, with a search for lower electronic states, in the DFT code, 4 runs (203 atoms): 26 to 40 s each on one H100.", "r²SCAN relaxation (202 atoms): 18 s on one H200.", "r²SCAN relaxation, 12 runs (201 to 203 atoms): 18 to 36 s each on one H100."]}